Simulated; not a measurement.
{"formula": "NiPt3", "space_group": "Cmmm", "property": "surface energy and work function", "of": {"face": "(0 1 0)", "terminations": ["2 Pt, with NiPt at 1.93 Å beneath it as cut", "NiPt, with 2 Pt at 1.93 Å beneath it as cut"]}, "method": {"name": "r²SCAN on a slab", "program": "dft", "known_error": "In our r²SCAN tests on four faces of Fe and Ni, work functions were 0.25 to 1.0 eV too low, and Fe's mean surface energy matched measurement; other magnets' are untested."}, "notes": ["The slab was started in the crystal's magnetic order, and no other was tried at the face.", "The surface stress is rough: in our test on one face of a metal, it went from 0.8 to 1.9 N/m with the mesh and the thickness.", "The moments are sizes, for each element's outermost atoms, however deep those lie. Each is within a sphere whose radius is about 0.4 of its atom's shortest bond, so a change in that bond at the face changes the value by that alone.", "The cut breaks 26.7 Ni–Pt (2.73 Å) and 26.7 Pt–Pt (2.73 Å) bonds per nm², for the two new faces together.", "The slab's two sides differ, so its energy and stress are their means, and any pair of numbers is in the order of the terminations.", "The slab is bare and stoichiometric. A learned potential (PET-OMat) chose its cut and starting positions, from which r²SCAN relaxed it, with its middle held. A reconstruction may have been missed, and no other thickness was tried.", "The values leave out spin–orbit coupling.", "The remaining notes are on the crystal's structure and ground state.", "r²SCAN can give a metal moments that are too large, or that the real one lacks, and can choose the wrong order."], "values": {"mean_surface_energy_J_per_m2": 2.18, "work_function_eV": [5.62, 5.24], "mean_tensile_surface_stress_averaged_over_directions_N_per_m": 2.3, "outer_atoms_move_out_from_slab_middle_A": [{"Pt": -0.1}, {"Ni": -0.16, "Pt": -0.01}], "moment_within_spheres_of_topmost_atoms_μB": [{"Ni": 1.16}, {"Ni": 1.1}], "their_moment_within_spheres_in_the_crystal_μB": [{"Ni": 1.13}, {"Ni": 1.13}]}, "structure": {"cell": {"a": 5.435, "b": 7.715, "c": 2.751}, "sites": [["Ni", "2a", 0, 0, 0], ["Pt", "2b", 0.5, 0, 0], ["Pt", "4f", 0.25, 0.25, 0.5]], "relaxed_in": "r²SCAN", "starting_structure": "a calculated one from the Alexandria database", "slab": {"atoms": 12, "thickness_A": 11.6, "surface_cell": {"a": 2.75, "b": 5.44, "gamma": 90.0}}}, "ground_state": {"method": "r²SCAN", "program": "dft", "energy_above_hull_meV_per_atom": 10, "magnetic_order": "ferromagnetic"}, "notes_on_the_results": {"notes": ["The remaining notes are on the crystal's structure and ground state.", "Another structure of this formula, one built by analogy with a form of CoPt₃, in space group R-3m, lies 7 meV per atom below the crystal."]}, "run_times": {"this_property": ["The learned potential PET-OMat, first guess at the structure, which DFT may not use (4 atoms): 8 s on 4 vCPUs (AMD EPYC).", "The learned potential PET-OMat, screening and relaxations of candidate slabs, 4 runs (at most 96 atoms): from 27 s (1 face) to 2.3 min (13 faces) on 16 vCPUs (AMD EPYC), summing to 4.0 min.", "r²SCAN relaxation in a fixed cell, 4 runs (spin-polarised, cell with vacuum): from 46 s (12 atoms, 98 k-points, 4 steps) to 94 s (12 atoms, 112 k-points, 5 steps) on 16 vCPUs (AMD EPYC), summing to 4.3 min.", "r²SCAN single point, 8 runs (spin-polarised): from 23 s (4 atoms, 3,456 k-points) to 99 s (32 atoms, 70 k-points, cell with vacuum) on 16 vCPUs (AMD EPYC), summing to 7.1 min.", "Together these used 4.1 vCPU-hours.", "These runs were for 4 cuts of its faces together."]}}